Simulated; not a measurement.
{"series": "on several surfaces: first GaMe₃ binds at X–H and loses Me as CH₄; then H₂O replaces the grafted group's Me with OH, releasing CH₄ (twice); and in this step the grafted group loses OH as H₂O to another X–H", "what_changes": "the surface", "about": "These values are gathered from the members' own records, and the series may have further members that aren't given here. A pair of members is compared in the methods that have both. The methods disagree on it if two put it in opposite orders, each by more than any stated margin, and it's otherwise too close to tell if one is within that margin. Signs are counted likewise. A percentage is null where the mean size is within the margin. Agreement between methods doesn't show that they're right.", "quantities": [{"quantity": "the barrier from the lowest earlier minimum on the surface to the saddle, in eV", "methods_and_checks": ["Plane-wave PAW DFT on slabs in the DFT code, with no zero-point terms. A learned potential proposed the structures, r²SCAN+rVV10 converged them, and any other method is a single point on those. This sort of step hasn't been checked against measurements. Where 17 of our saddles' energies from the gas were set against experiments, mostly for small molecules on silicon and metals, r²SCAN+rVV10 was off by 0.38 eV on average (70% of their mean size), and too low in 16. On the same structures the error was 0.30 eV (55%) in rev-vdW-DF2, 0.28 eV (51%) in RPBE. RPBE has no dispersion term, so can put a state that dispersion binds, as it does a large adsorbed molecule, far too high. The methods' agreement is therefore also counted without it."], "members": [{"member": "hydroxylated monoclinic HfO₂(-111), with 2.3 terminal OH and 2.3 bridging OH per nm²", "r²SCAN+rVV10": 1.29, "HSE06-D3(BJ)": 1.35, "rev-vdW-DF2": 1.22, "RPBE": 1.34, "ωB97M-V": 1.45}, {"member": "hydroxylated β-Ga₂O₃(010), with 5.8 terminal OH and 5.8 bridging OH per nm²", "note": "Its own record lists a doubt. Its step draws two distant sites together, and its energies may be far lower at a closer pair. Its path starts with a bond already parted, so its barrier may be only a later part's. Its largest rise ends at a product far above its lowest.", "r²SCAN+rVV10": 0.45, "HSE06-D3(BJ)": 0.5, "rev-vdW-DF2": 0.46, "RPBE": 0.46, "ωB97M-V": 0.6}], "agreement": {"margin": 0.03, "all methods but RPBE": {"on_each_member's_sign": {"agree": 2, "disagree": 0}, "on_each_pair's_order": {"agree": 1, "disagree": 0}}, "all methods": {"on_each_member's_sign": {"agree": 2, "disagree": 0}, "on_each_pair's_order": {"agree": 1, "disagree": 0}}, "HSE06-D3(BJ) against r²SCAN+rVV10": {"on_each_member's_sign": {"agree": 2, "disagree": 0}, "on_each_pair's_order": {"agree": 1, "disagree": 0}, "mean_difference": 0.055, "mean_absolute_difference_as_percent_of_the_mean_size": 6.3, "mean_absolute_difference_in_changes_between_members_as_percent_of_their_mean_size": 1.2}, "rev-vdW-DF2 against r²SCAN+rVV10": {"on_each_member's_sign": {"agree": 2, "disagree": 0}, "on_each_pair's_order": {"agree": 1, "disagree": 0}, "mean_difference": -0.03, "mean_absolute_difference_as_percent_of_the_mean_size": 4.6, "mean_absolute_difference_in_changes_between_members_as_percent_of_their_mean_size": 9.5}, "ωB97M-V against r²SCAN+rVV10": {"on_each_member's_sign": {"agree": 2, "disagree": 0}, "on_each_pair's_order": {"agree": 1, "disagree": 0}, "mean_difference": 0.155, "mean_absolute_difference_as_percent_of_the_mean_size": 17.8, "mean_absolute_difference_in_changes_between_members_as_percent_of_their_mean_size": 1.2}, "RPBE against r²SCAN+rVV10": {"on_each_member's_sign": {"agree": 2, "disagree": 0}, "on_each_pair's_order": {"agree": 1, "disagree": 0}, "mean_difference": 0.03, "mean_absolute_difference_as_percent_of_the_mean_size": 3.4, "mean_absolute_difference_in_changes_between_members_as_percent_of_their_mean_size": 4.8}}}, {"quantity": "the largest rise on the whole way from the reactants to the products, any desorption included, in eV", "methods_and_checks": ["Plane-wave PAW DFT on slabs in the DFT code, with no zero-point terms. A learned potential proposed the structures, r²SCAN+rVV10 converged them, and any other method is a single point on those. This sort of step hasn't been checked against measurements. Where 17 of our saddles' energies from the gas were set against experiments, mostly for small molecules on silicon and metals, r²SCAN+rVV10 was off by 0.38 eV on average (70% of their mean size), and too low in 16. On the same structures the error was 0.30 eV (55%) in rev-vdW-DF2, 0.28 eV (51%) in RPBE. RPBE has no dispersion term, so can put a state that dispersion binds, as it does a large adsorbed molecule, far too high. The methods' agreement is therefore also counted without it."], "members": [{"member": "hydroxylated monoclinic HfO₂(-111), with 2.3 terminal OH and 2.3 bridging OH per nm²", "r²SCAN+rVV10": 2.13, "HSE06-D3(BJ)": 2.12, "rev-vdW-DF2": 1.96, "RPBE": 1.79, "ωB97M-V": 2.22}, {"member": "hydroxylated β-Ga₂O₃(010), with 5.8 terminal OH and 5.8 bridging OH per nm²", "note": "Its own record lists a doubt. Its step draws two distant sites together, and its energies may be far lower at a closer pair. Its path starts with a bond already parted, so its barrier may be only a later part's. Its largest rise ends at a product far above its lowest.", "r²SCAN+rVV10": 1.77, "HSE06-D3(BJ)": 1.66, "rev-vdW-DF2": 1.59, "RPBE": 1.1, "ωB97M-V": 1.75}], "agreement": {"margin": 0.03, "all methods but RPBE": {"on_each_member's_sign": {"agree": 2, "disagree": 0}, "on_each_pair's_order": {"agree": 1, "disagree": 0}}, "all methods": {"on_each_member's_sign": {"agree": 2, "disagree": 0}, "on_each_pair's_order": {"agree": 1, "disagree": 0}}, "HSE06-D3(BJ) against r²SCAN+rVV10": {"on_each_member's_sign": {"agree": 2, "disagree": 0}, "on_each_pair's_order": {"agree": 1, "disagree": 0}, "mean_difference": -0.06, "mean_absolute_difference_as_percent_of_the_mean_size": 3.1, "mean_absolute_difference_in_changes_between_members_as_percent_of_their_mean_size": 27.8}, "rev-vdW-DF2 against r²SCAN+rVV10": {"on_each_member's_sign": {"agree": 2, "disagree": 0}, "on_each_pair's_order": {"agree": 1, "disagree": 0}, "mean_difference": -0.175, "mean_absolute_difference_as_percent_of_the_mean_size": 9.0, "mean_absolute_difference_in_changes_between_members_as_percent_of_their_mean_size": 2.8}, "ωB97M-V against r²SCAN+rVV10": {"on_each_member's_sign": {"agree": 2, "disagree": 0}, "on_each_pair's_order": {"agree": 1, "disagree": 0}, "mean_difference": 0.035, "mean_absolute_difference_as_percent_of_the_mean_size": 2.8, "mean_absolute_difference_in_changes_between_members_as_percent_of_their_mean_size": 30.6}, "RPBE against r²SCAN+rVV10": {"on_each_member's_sign": {"agree": 2, "disagree": 0}, "on_each_pair's_order": {"agree": 1, "disagree": 0}, "mean_difference": -0.505, "mean_absolute_difference_as_percent_of_the_mean_size": 25.9, "mean_absolute_difference_in_changes_between_members_as_percent_of_their_mean_size": 91.7}}}, {"quantity": "the reaction energy, in eV", "methods_and_checks": ["Plane-wave PAW DFT on slabs in the DFT code, with no zero-point terms. A learned potential proposed the structures, r²SCAN+rVV10 converged them, and any other method is a single point on those. This sort of step hasn't been checked against measurements. Where 17 of our saddles' energies from the gas were set against experiments, mostly for small molecules on silicon and metals, r²SCAN+rVV10 was off by 0.38 eV on average (70% of their mean size), and too low in 16. On the same structures the error was 0.30 eV (55%) in rev-vdW-DF2, 0.28 eV (51%) in RPBE. RPBE has no dispersion term, so can put a state that dispersion binds, as it does a large adsorbed molecule, far too high. The methods' agreement is therefore also counted without it."], "members": [{"member": "hydroxylated monoclinic HfO₂(-111), with 2.3 terminal OH and 2.3 bridging OH per nm²", "r²SCAN+rVV10": 2.13, "HSE06-D3(BJ)": 2.12, "rev-vdW-DF2": 1.96, "RPBE": 1.79, "ωB97M-V": 2.22}, {"member": "hydroxylated β-Ga₂O₃(010), with 5.8 terminal OH and 5.8 bridging OH per nm²", "note": "Its own record lists a doubt. Its step draws two distant sites together, and its energies may be far lower at a closer pair. Its path starts with a bond already parted, so its barrier may be only a later part's. Its largest rise ends at a product far above its lowest.", "r²SCAN+rVV10": 1.19, "HSE06-D3(BJ)": 1.07, "rev-vdW-DF2": 1.05, "RPBE": 0.51, "ωB97M-V": 1.19}], "agreement": {"margin": 0.03, "all methods but RPBE": {"on_each_member's_sign": {"agree": 2, "disagree": 0}, "on_each_pair's_order": {"agree": 1, "disagree": 0}}, "all methods": {"on_each_member's_sign": {"agree": 2, "disagree": 0}, "on_each_pair's_order": {"agree": 1, "disagree": 0}}, "HSE06-D3(BJ) against r²SCAN+rVV10": {"on_each_member's_sign": {"agree": 2, "disagree": 0}, "on_each_pair's_order": {"agree": 1, "disagree": 0}, "mean_difference": -0.065, "mean_absolute_difference_as_percent_of_the_mean_size": 3.9, "mean_absolute_difference_in_changes_between_members_as_percent_of_their_mean_size": 11.7}, "rev-vdW-DF2 against r²SCAN+rVV10": {"on_each_member's_sign": {"agree": 2, "disagree": 0}, "on_each_pair's_order": {"agree": 1, "disagree": 0}, "mean_difference": -0.155, "mean_absolute_difference_as_percent_of_the_mean_size": 9.3, "mean_absolute_difference_in_changes_between_members_as_percent_of_their_mean_size": 3.2}, "ωB97M-V against r²SCAN+rVV10": {"on_each_member's_sign": {"agree": 2, "disagree": 0}, "on_each_pair's_order": {"agree": 1, "disagree": 0}, "mean_difference": 0.045, "mean_absolute_difference_as_percent_of_the_mean_size": 2.7, "mean_absolute_difference_in_changes_between_members_as_percent_of_their_mean_size": 9.6}, "RPBE against r²SCAN+rVV10": {"on_each_member's_sign": {"agree": 2, "disagree": 0}, "on_each_pair's_order": {"agree": 1, "disagree": 0}, "mean_difference": -0.51, "mean_absolute_difference_as_percent_of_the_mean_size": 30.7, "mean_absolute_difference_in_changes_between_members_as_percent_of_their_mean_size": 36.2}}}]}